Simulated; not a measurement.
{"formula": "CoCl2·H2O", "space_group": "Pna2_1", "property": "infrared spectrum", "method": {"name": "r²SCAN+U+rVV10 (U = 2.3 eV on Co), from the harmonic vibrations at Γ and the Born charges, with those charges from Berry phases, and with the electronic permittivity in HSE06", "program": "dft", "known_error": "In our tests of r²SCAN on 200 measured infrared and Raman lines of 41 crystals, half of the frequencies were within 1.6% and nine in ten within 7%, soft ones worst, but no intensity was compared with a measurement; none of those tests was on a magnet."}, "notes": ["By symmetry, the optical modes are 18A2, seen in Raman spectra alone; and 17A1 + 17B1 + 17B2, seen in both Raman and infrared spectra.", "Only a few kinds of bond are examined in naming a mode's motion, so it may also stretch others.", "The lines are at their harmonic, transverse frequencies. Stability away from Γ wasn't calculated. Intensities are areas, averaged over directions and for a mole of the formula as it's written. A relative one has the largest as 100, and is null where symmetry forbids the line. Brackets give the direction of the field that is absorbed. Only the main shares of the kinetic energy are given.", "Harmonic stretches of bonds to H lie several per cent above the real ones.", "The remaining notes are on the crystal's structure and ground state.", "In our tests on five chlorides and bromides, the gap in r²SCAN with a U was up to 1.5 eV too narrow.", "r²SCAN+U+rVV10 can choose the wrong magnetic order, or give one to a crystal that really has none.", "With a U, an order of the d orbitals can distort a crystal far more than it really does."], "caution": "Some of these results are doubtful; see the notes after them.", "values": {"infrared_active_lines": 51, "strongest_line_cm-1": 3595, "its_intensity_km_per_mol": 1458, "total_intensity_km_per_mol": 3884, "highest_polar_longitudinal_frequency_cm-1": 3648, "lines": [{"frequency_cm-1": 29, "symmetry": "A2", "relative_intensity": null, "raman_active": true, "kinetic_energy": "Cl 43%, Co 42%"}, {"frequency_cm-1": 41, "symmetry": "B1 (∥ a)", "relative_intensity": 0, "raman_active": true, "kinetic_energy": "O 49%, Cl 28%, Co 22%"}, {"frequency_cm-1": 46, "symmetry": "B2 (∥ b)", "relative_intensity": 0, "raman_active": true, "kinetic_energy": "Co 46%, Cl 44%"}, {"frequency_cm-1": 51, "symmetry": "A1 (∥ c)", "relative_intensity": 0, "raman_active": true, "kinetic_energy": "Cl 57%, Co 21%, O 20%"}, {"frequency_cm-1": 63, "symmetry": "B2 (∥ b)", "relative_intensity": 0, "raman_active": true, "kinetic_energy": "Co 37%, O 32%, Cl 31%"}, {"frequency_cm-1": 78, "symmetry": "A1 (∥ c)", "relative_intensity": 6, "raman_active": true, "kinetic_energy": "O 77%", "motion": "shifts H₂O groups"}, {"frequency_cm-1": 81, "symmetry": "B1 (∥ a)", "relative_intensity": 0, "raman_active": true, "kinetic_energy": "Cl 50%, Co 46%"}, {"frequency_cm-1": 87, "symmetry": "A2", "relative_intensity": null, "raman_active": true, "kinetic_energy": "O 84%", "motion": "shifts H₂O groups"}, {"frequency_cm-1": 90, "symmetry": "B2 (∥ b)", "relative_intensity": 0, "raman_active": true, "kinetic_energy": "O 65%, Co 26%"}, {"frequency_cm-1": 97, "symmetry": "B1 (∥ a)", "relative_intensity": 0, "raman_active": true, "kinetic_energy": "O 46%, Co 44%"}, {"frequency_cm-1": 104, "symmetry": "A2", "relative_intensity": null, "raman_active": true, "kinetic_energy": "Co 62%, Cl 31%"}, {"frequency_cm-1": 113, "symmetry": "A1 (∥ c)", "relative_intensity": 0, "raman_active": true, "kinetic_energy": "Co 44%, Cl 36%, O 17%"}, {"frequency_cm-1": 132, "symmetry": "B2 (∥ b)", "relative_intensity": 0, "raman_active": true, "kinetic_energy": "Cl 80%"}, {"frequency_cm-1": 133, "symmetry": "A1 (∥ c)", "relative_intensity": 0, "raman_active": true, "kinetic_energy": "Co 57%, Cl 35%"}, {"frequency_cm-1": 137, "symmetry": "A2", "relative_intensity": null, "raman_active": true, "kinetic_energy": "Cl 87%"}, {"frequency_cm-1": 140, "symmetry": "B1 (∥ a)", "relative_intensity": 0, "raman_active": true, "kinetic_energy": "Cl 88%"}, {"frequency_cm-1": 140, "symmetry": "A1 (∥ c)", "relative_intensity": 1, "raman_active": true, "kinetic_energy": "Cl 80%"}, {"frequency_cm-1": 141, "symmetry": "A2", "relative_intensity": null, "raman_active": true, "kinetic_energy": "Co 48%, Cl 44%"}, {"frequency_cm-1": 144, "symmetry": "A2", "relative_intensity": null, "raman_active": true, "kinetic_energy": "Cl 77%, Co 17%"}, {"frequency_cm-1": 144, "symmetry": "B2 (∥ b)", "relative_intensity": 0, "raman_active": true, "kinetic_energy": "Cl 93%"}, {"frequency_cm-1": 152, "symmetry": "B1 (∥ a)", "relative_intensity": 0, "raman_active": true, "kinetic_energy": "Cl 80%"}, {"frequency_cm-1": 168, "symmetry": "B1 (∥ a)", "relative_intensity": 0, "raman_active": true, "kinetic_energy": "Cl 46%, O 31%, Co 16%"}, {"frequency_cm-1": 175, "symmetry": "A1 (∥ c)", "relative_intensity": 2, "raman_active": true, "kinetic_energy": "Co 46%, Cl 38%"}, {"frequency_cm-1": 180, "symmetry": "A2", "relative_intensity": null, "raman_active": true, "kinetic_energy": "Cl 44%, Co 36%, H 20%"}, {"frequency_cm-1": 190, "symmetry": "A2", "relative_intensity": null, "raman_active": true, "kinetic_energy": "Cl 67%, O 25%"}, {"frequency_cm-1": 192, "symmetry": "A1 (∥ c)", "relative_intensity": 0, "raman_active": true, "kinetic_energy": "Cl 91%"}, {"frequency_cm-1": 193, "symmetry": "B2 (∥ b)", "relative_intensity": 1, "raman_active": true, "kinetic_energy": "Cl 54%, Co 30%"}, {"frequency_cm-1": 199, "symmetry": "B2 (∥ b)", "relative_intensity": 0, "raman_active": true, "kinetic_energy": "Cl 64%, Co 31%"}, {"frequency_cm-1": 201, "symmetry": "B1 (∥ a)", "relative_intensity": 0, "raman_active": true, "kinetic_energy": "Cl 59%, Co 28%"}, {"frequency_cm-1": 221, "symmetry": "B1 (∥ a)", "relative_intensity": 8, "raman_active": true, "kinetic_energy": "O 39%, Cl 36%, H 15%"}, {"frequency_cm-1": 222, "symmetry": "A2", "relative_intensity": null, "raman_active": true, "kinetic_energy": "O 36%, H 33%, Cl 27%"}, {"frequency_cm-1": 227, "symmetry": "A1 (∥ c)", "relative_intensity": 0, "raman_active": true, "kinetic_energy": "O 52%, Cl 31%", "motion": "shifts H₂O groups"}, {"frequency_cm-1": 232, "symmetry": "B2 (∥ b)", "relative_intensity": 1, "raman_active": true, "kinetic_energy": "O 43%, Cl 42%"}, {"frequency_cm-1": 233, "symmetry": "A2", "relative_intensity": null, "raman_active": true, "kinetic_energy": "Cl 44%, H 41%"}, {"frequency_cm-1": 238, "symmetry": "B1 (∥ a)", "relative_intensity": 0, "raman_active": true, "kinetic_energy": "Cl 50%, H 35%"}, {"frequency_cm-1": 243, "symmetry": "A1 (∥ c)", "relative_intensity": 9, "raman_active": true, "kinetic_energy": "Cl 69%, H 26%"}, {"frequency_cm-1": 244, "symmetry": "B2 (∥ b)", "relative_intensity": 0, "raman_active": true, "kinetic_energy": "H 65%, Cl 33%", "motion": "turns H₂O groups"}, {"frequency_cm-1": 248, "symmetry": "A2", "relative_intensity": null, "raman_active": true, "kinetic_energy": "Cl 72%"}, {"frequency_cm-1": 251, "symmetry": "A1 (∥ c)", "relative_intensity": 10, "raman_active": true, "kinetic_energy": "Cl 47%, H 35%"}, {"frequency_cm-1": 254, "symmetry": "B1 (∥ a)", "relative_intensity": 0, "raman_active": true, "kinetic_energy": "Cl 48%, H 43%"}, {"frequency_cm-1": 255, "symmetry": "B2 (∥ b)", "relative_intensity": 3, "raman_active": true, "kinetic_energy": "Co 56%, Cl 40%"}, {"frequency_cm-1": 258, "symmetry": "A1 (∥ c)", "relative_intensity": 3, "raman_active": true, "kinetic_energy": "Cl 54%, Co 34%"}, {"frequency_cm-1": 258, "symmetry": "B2 (∥ b)", "relative_intensity": 0, "raman_active": true, "kinetic_energy": "Cl 61%, H 22%"}, {"frequency_cm-1": 263, "symmetry": "A2", "relative_intensity": null, "raman_active": true, "kinetic_energy": "Cl 53%, Co 40%"}, {"frequency_cm-1": 273, "symmetry": "B1 (∥ a)", "relative_intensity": 0, "raman_active": true, "kinetic_energy": "Cl 55%, Co 39%"}, {"frequency_cm-1": 420, "symmetry": "B2 (∥ b)", "relative_intensity": 1, "raman_active": true, "kinetic_energy": "O 70%, Co 18%", "motion": "shifts H₂O groups"}, {"frequency_cm-1": 421, "symmetry": "B1 (∥ a)", "relative_intensity": 1, "raman_active": true, "kinetic_energy": "O 68%, Co 20%", "motion": "shifts H₂O groups"}, {"frequency_cm-1": 425, "symmetry": "A1 (∥ c)", "relative_intensity": 0, "raman_active": true, "kinetic_energy": "O 68%, Co 18%", "motion": "shifts H₂O groups"}, {"frequency_cm-1": 426, "symmetry": "A2", "relative_intensity": null, "raman_active": true, "kinetic_energy": "O 69%, Co 19%", "motion": "shifts H₂O groups"}, {"frequency_cm-1": 431, "symmetry": "A1 (∥ c)", "relative_intensity": 0, "raman_active": true, "kinetic_energy": "H 98%", "motion": "turns H₂O groups"}, {"frequency_cm-1": 438, "symmetry": "B2 (∥ b)", "relative_intensity": 0, "raman_active": true, "kinetic_energy": "H 98%", "motion": "turns H₂O groups"}, {"frequency_cm-1": 441, "symmetry": "B1 (∥ a)", "relative_intensity": 0, "raman_active": true, "kinetic_energy": "H 99%", "motion": "turns H₂O groups"}, {"frequency_cm-1": 442, "symmetry": "A2", "relative_intensity": null, "raman_active": true, "kinetic_energy": "H 99%", "motion": "turns H₂O groups"}, {"frequency_cm-1": 649, "symmetry": "B2 (∥ b)", "relative_intensity": 3, "raman_active": true, "kinetic_energy": "H 87%", "motion": "turns H₂O groups"}, {"frequency_cm-1": 666, "symmetry": "A1 (∥ c)", "relative_intensity": 0, "raman_active": true, "kinetic_energy": "H 88%", "motion": "turns H₂O groups"}, {"frequency_cm-1": 667, "symmetry": "B1 (∥ a)", "relative_intensity": 4, "raman_active": true, "kinetic_energy": "H 88%", "motion": "turns H₂O groups"}, {"frequency_cm-1": 671, "symmetry": "A2", "relative_intensity": null, "raman_active": true, "kinetic_energy": "H 89%", "motion": "turns H₂O groups"}, {"frequency_cm-1": 1589, "symmetry": "B1 (∥ a)", "relative_intensity": 3, "raman_active": true, "kinetic_energy": "H 92%", "motion": "bends H₂O groups"}, {"frequency_cm-1": 1595, "symmetry": "A1 (∥ c)", "relative_intensity": 0, "raman_active": true, "kinetic_energy": "H 92%", "motion": "bends H₂O groups"}, {"frequency_cm-1": 1597, "symmetry": "B2 (∥ b)", "relative_intensity": 4, "raman_active": true, "kinetic_energy": "H 92%", "motion": "bends H₂O groups"}, {"frequency_cm-1": 1604, "symmetry": "A2", "relative_intensity": null, "raman_active": true, "kinetic_energy": "H 92%", "motion": "bends H₂O groups"}, {"frequency_cm-1": 3525, "symmetry": "B2 (∥ b)", "relative_intensity": 49, "raman_active": true, "kinetic_energy": "H 96%", "motion": "stretches O–H symmetrically"}, {"frequency_cm-1": 3532, "symmetry": "A1 (∥ c)", "relative_intensity": 0, "raman_active": true, "kinetic_energy": "H 96%", "motion": "stretches O–H symmetrically"}, {"frequency_cm-1": 3538, "symmetry": "A2", "relative_intensity": null, "raman_active": true, "kinetic_energy": "H 96%", "motion": "stretches O–H symmetrically"}, {"frequency_cm-1": 3555, "symmetry": "B1 (∥ a)", "relative_intensity": 7, "raman_active": true, "kinetic_energy": "H 96%", "motion": "stretches O–H symmetrically"}, {"frequency_cm-1": 3593, "symmetry": "A1 (∥ c)", "relative_intensity": 0, "raman_active": true, "kinetic_energy": "H 92%", "motion": "stretches O–H antisymmetrically"}, {"frequency_cm-1": 3595, "symmetry": "B1 (∥ a)", "relative_intensity": 100, "raman_active": true, "kinetic_energy": "H 93%", "motion": "stretches O–H antisymmetrically"}, {"frequency_cm-1": 3627, "symmetry": "B2 (∥ b)", "relative_intensity": 42, "raman_active": true, "kinetic_energy": "H 92%", "motion": "stretches O–H antisymmetrically"}, {"frequency_cm-1": 3638, "symmetry": "A2", "relative_intensity": null, "raman_active": true, "kinetic_energy": "H 92%", "motion": "stretches O–H antisymmetrically"}]}, "structure": {"cell": {"a": 8.766, "b": 11.14, "c": 3.503}, "sites": [["Co", "4a", 0.179, 0.0206, 0], ["O", "4a", 0.1646, 0.6513, 0.4928], ["H", "4a", 0.0549, 0.6402, 0.5158], ["H", "4a", 0.1899, 0.7362, 0.5119], ["Cl", "4a", 0.0316, 0.1281, 0.4977], ["Cl", "4a", 0.1892, 0.4101, 0.0025]], "relaxed_in": "r²SCAN+U+rVV10 (U = 2.3 eV on Co)", "starting_structure": "a measured one from the Crystallography Open Database"}, "ground_state": {"method": "r²SCAN+U+rVV10", "program": "dft", "energy_above_hull_meV_per_atom": 0, "magnetic_order": "antiferromagnetic"}, "notes_on_the_results": {"notes": ["The field's k-mesh was a little too coarse. So HSE06's response is corrected by half of the change that PBEsol+U shows from that mesh to a converged one, since HSE06's electronic permittivity changed by about that share in our tests. Uncorrected, the mean electronic permittivity is 2.99. In our tests HSE06's electronic permittivity was 5% below the measured one in MnO, and 7 to 25% below PBEsol+U's in four oxides.", "The Born charges, as means over directions and each element's atoms, are 2.06 for Co, −1.20 for O, 0.62 for H and −1.05 for Cl. A line's dipole needn't follow from the mean Born charges, since their principal values run from 1.63 to 2.40 for Co, from −1.54 to −0.75 for O, from 0.29 to 1.25 for H and from −1.31 to −0.79 for Cl.", "The remaining notes are on the crystal's structure and ground state.", "The crystal's relaxation began in space group Pnma with 24 atoms in the primitive cell, and didn't keep that symmetry."]}, "run_times": {"this_property": ["r²SCAN+U+rVV10 finite-difference Γ-point phonons with their ground state (24 atoms, 32 k-points, spin-polarised): 40 min on 16 vCPUs (Intel Xeon).", "r²SCAN+U+rVV10 single point with Berry-phase polarisation, 37 runs (24 atoms, 42 k-points, spin-polarised): 15 to 76 s each on 16 vCPUs, summing to 19 min.", "HSE06 single point (24 atoms, 8 k-points, spin-polarised): 46 s on 16 vCPUs (AMD EPYC).", "HSE06 DFPT permittivity and Born charges with their ground state (24 atoms, 8 k-points, spin-polarised): 58 min on 16 vCPUs (Intel Xeon).", "PBEsol+U single point, 4 runs (24 atoms, spin-polarised): from 18 s (20 k-points, light settings) to 40 s (32 k-points) on 4 vCPUs, summing to 1.8 min.", "PBEsol+U single point (24 atoms, 144 k-points, spin-polarised): 22 s on 16 vCPUs (AMD EPYC).", "PBEsol+U search for the lowest filling of the orbitals, 2 runs (24 atoms, 8 k-points, spin-polarised, light settings): 16 to 93 s each on 4 vCPUs.", "PBEsol+U single point with band energies, 3 runs (24 atoms, 144 k-points, spin-polarised): from 36 s (bands at 89 k-points) to 49 s (bands at 41 k-points) on 16 vCPUs, summing to 2.2 min.", "PBEsol+U DFPT permittivity and Born charges with their ground state, 2 runs (24 atoms, spin-polarised): 2.8 min (8 k-points) and 3.0 min (48 k-points, 64-point k-mesh for the field's response in a reduced basis) on 16 vCPUs.", "Together these used 34 vCPU-hours."]}}